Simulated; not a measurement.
{"material": "amorphous Nb₀.₆Ta₀.₄O₂.₅ on Ge", "family": "amorphous insulators on silicon, germanium and other cubic channels", "design": {"channel": "Ge", "host": "Nb", "guest": "Ta", "share": 0.4, "nitrogen": 0}, "what": "one periodic stack of amorphous Nb₀.₆Ta₀.₄O₂.₅ and Ge(001), with two interfaces", "formula": "Nb20Ta14Ge88O101", "method": "A stack is periodic, with two abrupt interfaces on Ge(001), and has no native oxide, interlayer, hydrogen or fixed charge. The insulator has just enough extra anions to take the electrons of the faces' cut bonds. The insulator was melted and quenched between the faces by the learned potential PET-MAD, with every mass set to 25 u, under restraints that keep the channel whole, its back bonds free of anions, the anions apart and the film unpolarised. Then r²SCAN relaxed it for up to about eight steps at one k-point, with the channel's inner planes held, and lined up the two sides by the potentials at their atoms. The insulator's edges are medians over 6 cells of the glass alone, which PET-MAD quenched and r²SCAN relaxed. They are from PBE0 with 1/ε∞ of exact exchange, in one snapshot of PET-MAD's zero-point and 300 K vibrations. The channel's edges are HSE06's at r²SCAN's lattice, with the valence edge raised as spin–orbit coupling raises r²SCAN's. The code is our DFT code, but for the channel's lattice and spin–orbit shift and the glass's ε∞, which are VASP's.", "check_against_measurements": {"summary": "This method failed its check, against internal photoemission from one group on 12 channels and photoemission from seven groups on silicon. Between channels, a change in the insulator's conduction edge over the channel's valence edge was 0.68 eV off (root mean square), where 0.5 was allowed and predicting no change gives 0.70. A change of insulator was 0.69 eV off for electrons, against 0.64, and 0.87 for holes, against 0.92. Without silica, both were about twice as far off as predicting no change. Against internal photoemission, the conduction edges of insulators other than silica lay 0.5 eV too low on silicon, on average, and 0.5 eV too high on germanium. Barriers for holes were 0.7 eV too high on average, and Al₂O₃'s and HfO₂'s on silicon 0.9 to 2.3 eV too high. Nine of the alloy channels weren't compared, SiGe among them. The channel's gap, which the barrier for electrons subtracts, is unchecked, as are the density, the permittivity and the bonds.", "properties": {}}, "caveats": ["The potential feels no long-range field, and it sets where the ions near the interface end up, and so the interface's dipole. Melting eight pairs again in r²SCAN moved their mean barriers by up to 0.7 eV, and the standard errors leave that out.", "A stack has a gap if r²SCAN gives it over 0.3 eV at its one k-point. The others are averaged in, and the mean is unsound if they are the majority.", "By our own rule, a cell is partly crystallised if its cations' strongest Bragg peak is over half a perfect crystal's. Glassy ones have 0.15 to 0.4 of it, and some lie between.", "The hybrid's gaps of these glasses can miss those of real films by about 2 eV either way. Silica's is 9.9 eV against a measured 8.9 (Afanas'ev and Stesmans, 2000)."], "this_stack": {"electron_barrier_ev": 0.93, "hole_barrier_ev": 3.507, "r2scan_gap_at_one_k_point_ev": 0.756}, "mean_of_all_stacks": {"electron_barrier_ev": 1.093, "hole_barrier_ev": 3.344, "percent_with_a_gap": 100.0}, "partly_crystallised": false, "strongest_bragg_peak_of_the_cations": 0.31, "mean_atom_of_the_channel_faces": {"bonds_to_insulator_anions": 2.062, "bonds_to_insulator_cations": 0.0, "bonds_along_the_face": 0.0, "share_with_under_four_bonds": 0.0}, "largest_force_left_ev_angstrom": 0.106, "quench_ps": 13.8, "structure_from_learned_potential": {"lattice_angstrom": [[11.361, 0.0, 0.0], [0.0, 11.361, 0.0], [0.0, 0.0, 35.922]], "sites_fractional": [["Ge", 0.0298, 0.0344, 0.3947], ["Ge", 0.2311, 0.2457, 0.3964], ["Ge", 0.9793, 0.4525, 0.4012], ["Ge", 0.2763, 0.749, 0.3906], ["Ge", 0.5471, 0.0542, 0.4004], ["Ge", 0.7611, 0.2562, 0.3891], ["Ge", 0.5113, 0.5348, 0.3936], ["Ge", 0.7322, 0.7262, 0.3978], ["Ge", 0.121, 0.3741, 0.3543], ["Ge", 0.3848, 0.1357, 0.3598], ["Ge", 0.1337, 0.8787, 0.359], ["Ge", 0.3848, 0.6295, 0.348], ["Ge", 0.6243, 0.3849, 0.3568], ["Ge", 0.8855, 0.1271, 0.3527], ["Ge", 0.6308, 0.8859, 0.3609], ["Ge", 0.8817, 0.616, 0.3614], ["Ge", 0.0031, 0.2528, 0.314], ["Ge", 0.2573, 0.005, 0.3188], ["Ge", 0.0026, 0.751, 0.3201], ["Ge", 0.2494, 0.4996, 0.3158], ["Ge", 0.5016, 0.2569, 0.3174], ["Ge", 0.7539, 0.0, 0.3173], ["Ge", 0.5109, 0.7636, 0.3158], ["Ge", 0.754, 0.5043, 0.3176], ["Ge", 0.125, 0.125, 0.2767], ["Ge", 0.375, 0.375, 0.2767], ["Ge", 0.125, 0.625, 0.2767], ["Ge", 0.375, 0.875, 0.2767], ["Ge", 0.625, 0.125, 0.2767], ["Ge", 0.875, 0.375, 0.2767], ["Ge", 0.625, 0.625, 0.2767], ["Ge", 0.875, 0.875, 0.2767], ["Ge", 0.0, 0.0, 0.2372], ["Ge", 0.25, 0.25, 0.2372], ["Ge", 0.0, 0.5, 0.2372], ["Ge", 0.25, 0.75, 0.2372], ["Ge", 0.5, 0.0, 0.2372], ["Ge", 0.75, 0.25, 0.2372], ["Ge", 0.5, 0.5, 0.2372], ["Ge", 0.75, 0.75, 0.2372], ["Ge", 0.125, 0.375, 0.1977], ["Ge", 0.375, 0.125, 0.1977], ["Ge", 0.125, 0.875, 0.1977], ["Ge", 0.375, 0.625, 0.1977], ["Ge", 0.625, 0.375, 0.1977], ["Ge", 0.875, 0.125, 0.1977], ["Ge", 0.625, 0.875, 0.1977], ["Ge", 0.875, 0.625, 0.1977], ["Ge", 0.0, 0.25, 0.1581], ["Ge", 0.25, 0.0, 0.1581], ["Ge", 0.0, 0.75, 0.1581], ["Ge", 0.25, 0.5, 0.1581], ["Ge", 0.5, 0.25, 0.1581], ["Ge", 0.75, 0.0, 0.1581], ["Ge", 0.5, 0.75, 0.1581], ["Ge", 0.75, 0.5, 0.1581], ["Ge", 0.125, 0.125, 0.1186], ["Ge", 0.375, 0.375, 0.1186], ["Ge", 0.125, 0.625, 0.1186], ["Ge", 0.375, 0.875, 0.1186], ["Ge", 0.625, 0.125, 0.1186], ["Ge", 0.875, 0.375, 0.1186], ["Ge", 0.625, 0.625, 0.1186], ["Ge", 0.875, 0.875, 0.1186], ["Ge", 0.9959, 0.9998, 0.0794], ["Ge", 0.2495, 0.2551, 0.0756], ["Ge", 0.9989, 0.4977, 0.0769], ["Ge", 0.253, 0.7491, 0.0799], ["Ge", 0.4894, 0.0117, 0.0792], ["Ge", 0.7516, 0.2476, 0.0774], ["Ge", 0.506, 0.4909, 0.0774], ["Ge", 0.75, 0.7531, 0.079], ["Ge", 0.1154, 0.3719, 0.0335], ["Ge", 0.3843, 0.1429, 0.034], ["Ge", 0.1343, 0.8847, 0.0435], ["Ge", 0.3635, 0.6103, 0.0412], ["Ge", 0.6528, 0.388, 0.0359], ["Ge", 0.8641, 0.1089, 0.0373], ["Ge", 0.6154, 0.8827, 0.0446], ["Ge", 0.8801, 0.6332, 0.0388], ["Ge", 0.005, 0.2129, 0.9978], ["Ge", 0.2312, 0.0255, 0.0018], ["Ge", 0.0283, 0.7476, 0.0048], ["Ge", 0.2217, 0.5251, 0.9959], ["Ge", 0.5307, 0.2638, 0.9929], ["Ge", 0.7074, 0.0078, 0.9963], ["Ge", 0.5054, 0.7354, 0.0104], ["Ge", 0.7566, 0.5518, 0.9879], ["Nb", 0.1663, 0.1976, 0.7727], ["Ta", 0.651, 0.3035, 0.6501], ["O", 0.5118, 0.2776, 0.9417], ["O", 0.3461, 0.5061, 0.7986], ["O", 0.7688, 0.4139, 0.6516], ["O", 0.2745, 0.9427, 0.9629], ["Ta", 0.8708, 0.0506, 0.7753], ["Nb", 0.4214, 0.8186, 0.6889], ["O", 0.1658, 0.0322, 0.5598], ["Nb", 0.0202, 0.7916, 0.912], ["Nb", 0.5715, 0.143, 0.9075], ["O", 0.1109, 0.1478, 0.7178], ["Ta", 0.7993, 0.008, 0.6287], ["Nb", 0.3577, 0.6605, 0.5314], ["O", 0.4366, 0.0124, 0.5716], ["O", 0.5543, 0.8157, 0.7175], ["O", 0.8495, 0.9821, 0.8247], ["O", 0.3908, 0.8189, 0.4159], ["O", 0.0366, 0.7556, 0.701], ["O", 0.7856, 0.6548, 0.9481], ["O", 0.2448, 0.5367, 0.6859], ["O", 0.8637, 0.3505, 0.4145], ["Ta", 0.2923, 0.2416, 0.8723], ["Ta", 0.865, 0.9001, 0.4681], ["Nb", 0.8747, 0.8006, 0.7066], ["O", 0.2484, 0.215, 0.8232], ["O", 0.3197, 0.2035, 0.7447], ["O", 0.9343, 0.0804, 0.653], ["Nb", 0.4268, 0.4483, 0.9364], ["O", 0.6623, 0.156, 0.4132], ["O", 0.7729, 0.7583, 0.7448], ["O", 0.2115, 0.6439, 0.4208], ["O", 0.4068, 0.9918, 0.7018], ["O", 0.6211, 0.6396, 0.99], ["O", 0.4582, 0.7837, 0.832], ["O", 0.0731, 0.474, 0.4399], ["O", 0.6839, 0.8182, 0.8193], ["O", 0.9887, 0.8197, 0.9625], ["Nb", 0.2457, 0.5009, 0.4468], ["O", 0.9022, 0.393, 0.8769], ["Ta", 0.8431, 0.3358, 0.9255], ["O", 0.9406, 0.9949, 0.4332], ["O", 0.8371, 0.6343, 0.6865], ["O", 0.4623, 0.657, 0.6674], ["O", 0.2082, 0.934, 0.4477], ["Nb", 0.3402, 0.8948, 0.8127], ["Nb", 0.5124, 0.5217, 0.7872], ["O", 0.1135, 0.3376, 0.7693], ["O", 0.4453, 0.4133, 0.9883], ["O", 0.9211, 0.9359, 0.737], ["O", 0.125, 0.6427, 0.9849], ["Nb", 0.4654, 0.6785, 0.8719], ["O", 0.4894, 0.7515, 0.5623], ["O", 0.9633, 0.1293, 0.5223], ["O", 0.0237, 0.1061, 0.7862], ["Nb", 0.001, 0.0042, 0.545], ["O", 0.6287, 0.1216, 0.9734], ["O", 0.0208, 0.5243, 0.713], ["O", 0.4288, 0.863, 0.6358], ["O", 0.7097, 0.1456, 0.63], ["O", 0.8012, 0.7729, 0.4402], ["O", 0.5732, 0.6615, 0.7728], ["O", 0.5113, 0.5825, 0.9204], ["O", 0.5549, 0.1602, 0.7543], ["O", 0.286, 0.7626, 0.7091], ["O", 0.2754, 0.5492, 0.4951], ["O", 0.3311, 0.978, 0.8551], ["O", 0.3744, 0.3804, 0.8922], ["O", 0.1545, 0.3397, 0.8854], ["Nb", 0.2237, 0.6023, 0.817], ["O", 0.7135, 0.9727, 0.7626], ["O", 0.4704, 0.1936, 0.8716], ["O", 0.7239, 0.2397, 0.9067], ["Nb", 0.1449, 0.6332, 0.7154], ["O", 0.1, 0.5271, 0.8383], ["O", 0.7473, 0.4291, 0.9559], ["O", 0.7452, 0.9758, 0.4856], ["O", 0.8565, 0.1643, 0.7291], ["Nb", 0.4117, 0.5111, 0.6822], ["O", 0.8815, 0.8373, 0.8865], ["Ta", 0.3168, 0.9479, 0.9118], ["O", 0.1473, 0.8821, 0.9003], ["Nb", 0.4157, 0.0725, 0.7468], ["Nb", 0.0471, 0.4623, 0.8904], ["O", 0.6676, 0.2379, 0.6972], ["Nb", 0.3147, 0.0926, 0.5473], ["Ta", 0.8714, 0.4736, 0.694], ["O", 0.4797, 0.0199, 0.4426], ["O", 0.6673, 0.9148, 0.6038], ["O", 0.2433, 0.6984, 0.5593], ["O", 0.3718, 0.7885, 0.4962], ["O", 0.5367, 0.5588, 0.8389], ["O", 0.6687, 0.024, 0.8793], ["O", 0.4089, 0.5102, 0.4296], ["O", 0.4679, 0.0229, 0.9225], ["O", 0.0524, 0.638, 0.9005], ["O", 0.3363, 0.255, 0.5593], ["Ta", 0.9745, 0.1792, 0.6936], ["O", 0.8941, 0.9864, 0.5858], ["O", 0.2804, 0.0096, 0.7776], ["Ta", 0.3563, 0.9126, 0.4597], ["O", 0.7887, 0.4075, 0.7325], ["O", 0.8043, 0.889, 0.6666], ["O", 0.3168, 0.6154, 0.8632], ["O", 0.6203, 0.6286, 0.4138], ["O", 0.5632, 0.3228, 0.6003], ["O", 0.7715, 0.1897, 0.7893], ["O", 0.1674, 0.6234, 0.7652], ["Ta", 0.4212, 0.3845, 0.5836], ["O", 0.2251, 0.7762, 0.8149], ["O", 0.2576, 0.1205, 0.904], ["O", 0.2724, 0.503, 0.9493], ["O", 0.6054, 0.3855, 0.7776], ["O", 0.5054, 0.8023, 0.9656], ["O", 0.4822, 0.9291, 0.7781], ["O", 0.4463, 0.508, 0.7314], ["O", 0.9704, 0.8807, 0.5106], ["O", 0.2627, 0.3325, 0.436], ["O", 0.4362, 0.5123, 0.5519], ["O", 0.1203, 0.1189, 0.9829], ["O", 0.9212, 0.2251, 0.9556], ["O", 0.7315, 0.8985, 0.9598], ["O", 0.3531, 0.44, 0.6248], ["Nb", 0.7517, 0.9013, 0.8582], ["O", 0.3833, 0.8014, 0.9028], ["Ta", 0.6335, 0.832, 0.7674], ["O", 0.1219, 0.1459, 0.4126], ["Ta", 0.69, 0.2654, 0.7513], ["Ta", 0.6553, 0.7598, 0.9434], ["O", 0.9674, 0.3329, 0.6776], ["O", 0.3387, 0.0536, 0.5004], ["Nb", 0.5123, 0.8781, 0.5924], ["O", 0.6339, 0.7764, 0.892], ["O", 0.993, 0.4386, 0.9385], ["O", 0.5231, 0.3903, 0.6691]]}, "structure_after_r2scan": {"lattice_angstrom": [[11.361, 0.0, 0.0], [0.0, 11.361, 0.0], [0.0, 0.0, 35.922]], "sites_fractional": [["Ge", 0.0255, 0.0329, 0.3936], ["Ge", 0.2275, 0.242, 0.3944], ["Ge", 0.975, 0.4477, 0.3994], ["Ge", 0.2702, 0.7451, 0.3897], ["Ge", 0.5433, 0.052, 0.3999], ["Ge", 0.7562, 0.2536, 0.3881], ["Ge", 0.5068, 0.5338, 0.3923], ["Ge", 0.729, 0.7203, 0.3964], ["Ge", 0.1187, 0.3717, 0.3534], ["Ge", 0.3831, 0.1329, 0.3596], ["Ge", 0.13, 0.8773, 0.3593], ["Ge", 0.3826, 0.6304, 0.3473], ["Ge", 0.6198, 0.3826, 0.3566], ["Ge", 0.8815, 0.125, 0.3521], ["Ge", 0.6295, 0.8835, 0.3618], ["Ge", 0.8781, 0.6123, 0.3608], ["Ge", 0.0005, 0.2502, 0.3132], ["Ge", 0.2554, 0.0024, 0.3185], ["Ge", 0.0003, 0.7486, 0.3195], ["Ge", 0.2481, 0.4986, 0.3151], ["Ge", 0.4992, 0.2545, 0.3166], ["Ge", 0.7507, 0.997, 0.3166], ["Ge", 0.5108, 0.7636, 0.3152], ["Ge", 0.751, 0.5013, 0.317], ["Ge", 0.125, 0.125, 0.2767], ["Ge", 0.375, 0.375, 0.2767], ["Ge", 0.125, 0.625, 0.2767], ["Ge", 0.375, 0.875, 0.2767], ["Ge", 0.625, 0.125, 0.2767], ["Ge", 0.875, 0.375, 0.2767], ["Ge", 0.625, 0.625, 0.2767], ["Ge", 0.875, 0.875, 0.2767], ["Ge", 0.0, 0.0, 0.2372], ["Ge", 0.25, 0.25, 0.2372], ["Ge", 0.0, 0.5, 0.2372], ["Ge", 0.25, 0.75, 0.2372], ["Ge", 0.5, 0.0, 0.2372], ["Ge", 0.75, 0.25, 0.2372], ["Ge", 0.5, 0.5, 0.2372], ["Ge", 0.75, 0.75, 0.2372], ["Ge", 0.125, 0.375, 0.1977], ["Ge", 0.375, 0.125, 0.1977], ["Ge", 0.125, 0.875, 0.1977], ["Ge", 0.375, 0.625, 0.1977], ["Ge", 0.625, 0.375, 0.1977], ["Ge", 0.875, 0.125, 0.1977], ["Ge", 0.625, 0.875, 0.1977], ["Ge", 0.875, 0.625, 0.1977], ["Ge", 0.0, 0.25, 0.1581], ["Ge", 0.25, 0.0, 0.1581], ["Ge", 0.0, 0.75, 0.1581], ["Ge", 0.25, 0.5, 0.1581], ["Ge", 0.5, 0.25, 0.1581], ["Ge", 0.75, 0.0, 0.1581], ["Ge", 0.5, 0.75, 0.1581], ["Ge", 0.75, 0.5, 0.1581], ["Ge", 0.125, 0.125, 0.1186], ["Ge", 0.375, 0.375, 0.1186], ["Ge", 0.125, 0.625, 0.1186], ["Ge", 0.375, 0.875, 0.1186], ["Ge", 0.625, 0.125, 0.1186], ["Ge", 0.875, 0.375, 0.1186], ["Ge", 0.625, 0.625, 0.1186], ["Ge", 0.875, 0.875, 0.1186], ["Ge", 0.9955, 0.9985, 0.0802], ["Ge", 0.2502, 0.2521, 0.0762], ["Ge", 0.0005, 0.4951, 0.0777], ["Ge", 0.2542, 0.7463, 0.0805], ["Ge", 0.4925, 0.0079, 0.0797], ["Ge", 0.7529, 0.2464, 0.0775], ["Ge", 0.5051, 0.4907, 0.0776], ["Ge", 0.7521, 0.7501, 0.0796], ["Ge", 0.1133, 0.3649, 0.0341], ["Ge", 0.3815, 0.1331, 0.0349], ["Ge", 0.1305, 0.8785, 0.0448], ["Ge", 0.361, 0.6064, 0.0404], ["Ge", 0.6473, 0.3818, 0.0361], ["Ge", 0.862, 0.1032, 0.0374], ["Ge", 0.6158, 0.8756, 0.0447], ["Ge", 0.8783, 0.6258, 0.0392], ["Ge", 0.0066, 0.2023, 0.999], ["Ge", 0.2293, 0.0148, 0.0038], ["Ge", 0.0276, 0.739, 0.0068], ["Ge", 0.2173, 0.5163, 0.9972], ["Ge", 0.5169, 0.2613, 0.9962], ["Ge", 0.7083, 0.9961, 0.9962], ["Ge", 0.5035, 0.7298, 0.011], ["Ge", 0.7505, 0.5347, 0.9917], ["Nb", 0.1586, 0.1791, 0.7758], ["Ta", 0.6395, 0.291, 0.6517], ["O", 0.5031, 0.2644, 0.9448], ["O", 0.3383, 0.4883, 0.8016], ["O", 0.7503, 0.4084, 0.6544], ["O", 0.2726, 0.9254, 0.9658], ["Ta", 0.8603, 0.035, 0.7787], ["Nb", 0.4116, 0.7964, 0.6921], ["O", 0.151, 0.0303, 0.5579], ["Nb", 0.0165, 0.775, 0.9145], ["Nb", 0.5688, 0.125, 0.9126], ["O", 0.0996, 0.1373, 0.7202], ["Ta", 0.7892, 0.9955, 0.6307], ["Nb", 0.347, 0.653, 0.5302], ["O", 0.4141, 0.0005, 0.5783], ["O", 0.5465, 0.7993, 0.7196], ["O", 0.8421, 0.9639, 0.8271], ["O", 0.3816, 0.8108, 0.4176], ["O", 0.0271, 0.7391, 0.7055], ["O", 0.7864, 0.6386, 0.9518], ["O", 0.231, 0.5157, 0.6896], ["O", 0.8593, 0.3475, 0.4132], ["Ta", 0.2889, 0.2185, 0.8749], ["Ta", 0.8539, 0.8981, 0.4653], ["Nb", 0.8659, 0.7882, 0.7091], ["O", 0.2438, 0.1921, 0.8259], ["O", 0.3109, 0.1849, 0.747], ["O", 0.924, 0.0673, 0.6561], ["Nb", 0.4149, 0.4312, 0.9377], ["O", 0.6575, 0.154, 0.4126], ["O", 0.7634, 0.7442, 0.747], ["O", 0.2009, 0.6364, 0.4176], ["O", 0.3913, 0.97, 0.7043], ["O", 0.6183, 0.6308, 0.9913], ["O", 0.452, 0.7653, 0.8332], ["O", 0.0674, 0.4679, 0.4387], ["O", 0.6784, 0.7999, 0.8216], ["O", 0.9864, 0.8098, 0.9641], ["Nb", 0.2396, 0.4965, 0.4447], ["O", 0.9025, 0.379, 0.8809], ["Ta", 0.8387, 0.3173, 0.9278], ["O", 0.9364, 0.9938, 0.4323], ["O", 0.8287, 0.622, 0.6889], ["O", 0.4522, 0.6327, 0.6715], ["O", 0.2054, 0.9368, 0.45], ["Nb", 0.3333, 0.8767, 0.8154], ["Nb", 0.5022, 0.5025, 0.7882], ["O", 0.1085, 0.3203, 0.7742], ["O", 0.4285, 0.4001, 0.9905], ["O", 0.9102, 0.9234, 0.7391], ["O", 0.1255, 0.6373, 0.9862], ["Nb", 0.4654, 0.6601, 0.8736], ["O", 0.4801, 0.7457, 0.5642], ["O", 0.939, 0.1283, 0.5262], ["O", 0.0144, 0.0901, 0.789], ["Nb", 0.9843, 0.0004, 0.5457], ["O", 0.6267, 0.1042, 0.9721], ["O", 0.007, 0.5087, 0.7167], ["O", 0.4192, 0.8381, 0.6393], ["O", 0.7012, 0.1355, 0.6318], ["O", 0.8041, 0.7642, 0.4381], ["O", 0.5625, 0.6433, 0.7743], ["O", 0.501, 0.5623, 0.9214], ["O", 0.5474, 0.1413, 0.7543], ["O", 0.2782, 0.7399, 0.7136], ["O", 0.2686, 0.5477, 0.4935], ["O", 0.3297, 0.9608, 0.8576], ["O", 0.3669, 0.3621, 0.8938], ["O", 0.1516, 0.317, 0.8883], ["Nb", 0.2171, 0.5849, 0.821], ["O", 0.7038, 0.9556, 0.7661], ["O", 0.4663, 0.1754, 0.8763], ["O", 0.7199, 0.2223, 0.9087], ["Nb", 0.1334, 0.6142, 0.7196], ["O", 0.0956, 0.5101, 0.8426], ["O", 0.7478, 0.4143, 0.9578], ["O", 0.7271, 0.9706, 0.4786], ["O", 0.8457, 0.1506, 0.7324], ["Nb", 0.3968, 0.4878, 0.6847], ["O", 0.8776, 0.8193, 0.8883], ["Ta", 0.3128, 0.9282, 0.9147], ["O", 0.145, 0.8632, 0.9024], ["Nb", 0.4062, 0.053, 0.7485], ["Nb", 0.0484, 0.4431, 0.8956], ["O", 0.6651, 0.2255, 0.6988], ["Nb", 0.3046, 0.0858, 0.5498], ["Ta", 0.8571, 0.4608, 0.6966], ["O", 0.4715, 0.0183, 0.4418], ["O", 0.6538, 0.9067, 0.6074], ["O", 0.2334, 0.6903, 0.5587], ["O", 0.3682, 0.787, 0.4979], ["O", 0.5299, 0.5416, 0.8402], ["O", 0.6644, 0.0031, 0.8829], ["O", 0.4027, 0.5092, 0.4282], ["O", 0.4629, 0.0048, 0.9253], ["O", 0.0478, 0.6202, 0.905], ["O", 0.3303, 0.2469, 0.5625], ["Ta", 0.9623, 0.1663, 0.6965], ["O", 0.8837, 0.9752, 0.5883], ["O", 0.2737, 0.9929, 0.7804], ["Ta", 0.3534, 0.909, 0.4602], ["O", 0.7768, 0.3962, 0.7357], ["O", 0.7974, 0.8752, 0.6685], ["O", 0.3138, 0.5988, 0.8657], ["O", 0.6165, 0.625, 0.4132], ["O", 0.557, 0.3216, 0.602], ["O", 0.7603, 0.1729, 0.7921], ["O", 0.1542, 0.6056, 0.7693], ["Ta", 0.4135, 0.3795, 0.5848], ["O", 0.2181, 0.7586, 0.8186], ["O", 0.2528, 0.0996, 0.9071], ["O", 0.2601, 0.4862, 0.9499], ["O", 0.595, 0.3653, 0.7802], ["O", 0.5097, 0.7929, 0.9658], ["O", 0.4734, 0.9121, 0.7798], ["O", 0.435, 0.4854, 0.7341], ["O", 0.949, 0.8823, 0.5106], ["O", 0.26, 0.3295, 0.434], ["O", 0.4252, 0.5075, 0.5531], ["O", 0.1232, 0.111, 0.9837], ["O", 0.9186, 0.2066, 0.9572], ["O", 0.7382, 0.8858, 0.9603], ["O", 0.3445, 0.4316, 0.6265], ["Nb", 0.7455, 0.8815, 0.8613], ["O", 0.3821, 0.7841, 0.9043], ["Ta", 0.6242, 0.8141, 0.7704], ["O", 0.1167, 0.1452, 0.4113], ["Ta", 0.6806, 0.248, 0.7532], ["Ta", 0.6605, 0.7466, 0.9458], ["O", 0.9505, 0.3197, 0.6799], ["O", 0.3426, 0.0467, 0.5041], ["Nb", 0.499, 0.8665, 0.5957], ["O", 0.6328, 0.7539, 0.8938], ["O", 0.9951, 0.4176, 0.943], ["O", 0.5028, 0.3602, 0.6723]]}, "definitions": "The barrier for holes is the channel's valence edge less the insulator's, and that for electrons is the insulator's conduction edge less the channel's. By our own rule, the glass's valence edge passes over one filled level for every 20 anions, which in oxides usually puts it 0.2 to 0.7 eV under the highest, and with nitrogen can put it further. Its conduction edge passes over up to as many empty levels that are spread over fewer than ten atoms.", "run_times": ["r²SCAN and HSE06 on the channel's crystal in our DFT code (8 atoms): 44 s on 16 vCPUs (Intel Xeon).", "melt, quench and vibrations of the glass with PET-MAD, 6 runs (98 atoms): 1,903 to 2,252 s each on 4 vCPUs (AMD EPYC).", "r²SCAN relaxation of the glass in our DFT code, 6 runs (98 atoms): 242 to 1,054 s each on 16 vCPUs (AMD EPYC, Intel Xeon).", "levels of the glass in our DFT code, once with HSE06 and twice with dielectric-dependent PBE0, 6 runs (98 atoms): 221 to 472 s each on 16 vCPUs (AMD EPYC, Intel Xeon).", "melt and quench of the insulator on the channel with PET-MAD, 10 runs (223 atoms): 529 to 1,405 s each on 16 vCPUs (AMD EPYC, Intel Xeon).", "r²SCAN relaxation of the stack in our DFT code, 10 runs (223 atoms): 254 to 591 s each on 16 vCPUs (AMD EPYC, Intel Xeon)."]}